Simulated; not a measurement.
{"fragment": "Ni(cyclo[C(CHCH3)CHCHCHCH])(EtCp)", "formula": "NiC14H17", "covered_by": "(EtCp)*, 2 in the cell, or 1.3 a nm²", "abbreviations": {"EtCp": "ethylcyclopentadienyl, C7H9"}, "face": "NiSi(111)", "about": "Part of a network of reactions for the thermal atomic layer deposition of NiSi on itself. The slab was cut from the crystal at rev-vdW-DF2's lattice (a = 5.156, b = 3.364, c = 5.600 Å), and is 8.2 Å thick, with its lowest 57% of atoms held and Ni and Si outermost. In rev-vdW-DF2 it had the lowest surface energy, by only 1 to 3%, of 39 endings of 9 low-index faces that aren't polar, each in its smallest cell, at chemical potentials midway between those of the film's equilibria with its two neighbouring solids. In rev-vdW-DF2's tests of this slab with Cl, CO and an adatom, a finer k-mesh than the energies' moved an energy of adsorption by up to 0.01 eV (0.8%), a wider cell (where the site was the same) by 0.009 eV (0.7%), and more held layers by 0.03 eV (2.3%), where the percentages are of those energies' mean size.", "method": "Plane-wave PAW DFT in our DFT code. rev-vdW-DF2 made the structures and vibrations, from starts that learned potentials proposed, and r²SCAN+rVV10, optB88-vdW and RPBE are single points on those structures. optB88-vdW is close kin to rev-vdW-DF2, so their agreement shows little. RPBE has no dispersion, so it binds large fragments too weakly, to the slab and to each other. A star marks what is adsorbed. Energies are electronic, with no zero-point energy unless they say so. PET-MAD ran with D3 dispersion. The slab is Ni56Si64, with its lowest 68 atoms held, in a cell of 1.54 nm² by 27.5 Å, with a dipole correction. Its k-mesh is 2×2 shifted for structures and 3×3 shifted for energies, which are extrapolated from a Gaussian smearing of 0.2 eV. Each energy had a search for lower electronic states. rev-vdW-DF2's also tested for a magnet, and the other methods have spin only where it found one. In a bond or a structure the slab's atoms are marked (s) and the layer's (l), and z is from the slab's highest atom under the layer alone. Atoms count as bonded within 1.22 times the sum of their covalent radii plus 0.1 Å, and hollows of different stacking aren't told apart. Wavenumbers are with the slab held still, so by the reduced mass the stretch of a bond to one of its atoms is too low, by up to about half where that atom is much the lighter. The layer is held still too, so the stretch of a heavy atom's bond to one of its light atoms can be several times too low. The layer's copies are spectators, and whatever the equation names is added to them. Every structure has that same count, which stay whole on the slab but are arranged anew, and its energy is taken against the layer alone, as its own search arranged it, which needn't be the lowest way. What is added can squeeze the spectators into the rest of a small cell, which can cost more than on a wide face at this coverage. Only a metal atom that is added, bare or in a complex, may bond to spectators, and not if one of its ligands is their like. Any other bond to one counts as another species, and so as another step. Whether such a layer would form, or last at a process's temperature, isn't tested here.", "the_layer_alone_in_rev-vdW-DF2": {"copies_by_their_bonds": {"C to 1 Si (×3)": 2}}, "known_errors": ["Against 9 binding energies of H, O and small molecules on Ru, Rh and Ir, derived from measurements, the mean absolute error was 0.33 eV (29% of the mean size) in rev-vdW-DF2, 0.49 (43%) in r²SCAN+rVV10, 0.33 (29%) in optB88-vdW and 0.29 (25%) in RPBE. In rev-vdW-DF2, all of them were too strong. RPBE's error is mostly that of NH₃ and two alkanes, which it binds too weakly or not at all. In rev-vdW-DF2, 7 differences between them of over 0.2 eV (0.61 on average) were 25% off, and 100% had the right sign. So rev-vdW-DF2 missed our pass mark (0.2 eV and 25%, with differences under 50% off and 85% right in sign). Trends between faces are barely tested. No measured case had a halogen, a precursor or a large ligand, or was on Mo or a compound.", "In all 26 whole reactions that were checked against tabulated enthalpies (of metal halides, carbonyls and RuO₄), all four methods put the way from the gaseous precursor to the film too far uphill, by a mean 1.6 to 1.9 eV a molecule (47% to 57% of the mean size). Their spread doesn't show this error, and how it's shared among the steps is unknown.", "That check is of clean faces. Among spectators only two values were checked, water's binding among O on Ru and CO's barrier to burning among O on Rh (with 0.44 of a layer, against the measured 0.5), and the mean absolute error was 0.18 eV (20% of the mean size) in rev-vdW-DF2, 0.33 (37%) in r²SCAN+rVV10, 0.18 (21%) in optB88-vdW and 0.27 (30%) in RPBE. These are too few for a pass.", "A lower arrangement may exist. A fragment that is no step's reactant has seldom had such a start.", "Of 161 random states and tops on covered faces, a search twice as long from another seed found one lower by over 0.1 eV for 29 (18%), by 1.12 eV at most, and only a higher one for 25. It found one for 1 of the 2 that had none.", "In 14 random cases with no spin in the narrower cells, VASP's r²SCAN+rVV10 gave the saddles' heights over their two ends within 0.008 eV of this program's on average (1.0% of their mean size), and 0.04 eV at worst."], "search": "The learned potential PET-MAD relaxed 64 starts, and then 32 changes to the lowest. One more had DFT's state on the clean face, held while the spectators settled. Some were set aside, as it broke up (4 starts); it bonded to a spectator (2 starts). Another learned potential relaxed the lowest again. DFT relaxed 3 of the proposed structures.", "reaction": "Ni(solid) + 14 CH4(g) → Ni(cyclo[C(CHCH3)CHCHCHCH])(EtCp)* + 19.5 H2(g)", "its_energy_eV": {"covered": {"rev-vdW-DF2": 12.68, "r²SCAN+rVV10": 14.3, "optB88-vdW": 12.32, "RPBE": 17.2, "range": "4.88 eV, 35% of their mean size (1.98 eV without RPBE)", "signs": "agree"}, "clean": {"rev-vdW-DF2": 11.95, "r²SCAN+rVV10": 13.41, "optB88-vdW": 11.9, "RPBE": 16.64}}, "rise_from_the_clean_face_eV": {"rev-vdW-DF2": 0.73, "r²SCAN+rVV10": 0.89, "optB88-vdW": 0.42, "RPBE": 0.57, "range": "0.47 eV, 72% of their mean size (0.47 eV without RPBE)", "signs": "agree"}, "in_rev-vdW-DF2": {"bonded": "Ni to 3 Si; C to 1 Si (×3)", "bonded_on_the_clean_face": "Ni to 3 Si; C to 1 Si (×4); C to 1 Ni (×2)", "bonds_to_the_slab_Å": {"Ni1–Si(s)": [2.21, 2.33, 2.49], "C14–Si(s)": [2.01], "C16–Si(s)": [1.95], "C31–Si(s)": [1.96]}, "own_bonds_Å": {"C2–C6": 1.53, "C6–C9": 1.49, "C9–C10": 1.36, "Ni1–C12": 2.08, "C10–C12": 1.45, "C12–C14": 1.5, "C9–C16": 1.5, "C14–C16": 1.53, "Ni1–C22": 2.09, "C18–C22": 1.52, "C22–C24": 1.45, "C24–C25": 1.39, "C25–C27": 1.44, "C27–C29": 1.37, "C24–C31": 1.5, "C29–C31": 1.49}, "bader_charge_e": -1.96, "bader_charges_e": {"Ni1": -0.07, "C2": 0.03, "C6": 0.04, "C9": -0.04, "C10": -0.03, "C12": -0.12, "C14": -0.49, "C16": -0.57, "C18": 0.03, "C22": -0.14, "C24": -0.02, "C25": -0.05, "C27": -0.04, "C29": -0.07, "C31": -0.58}, "work_function_eV": {"the_layer_alone": 3.91, "with_it": 3.95}, "to_the_nearest_spectators_Å": ["H21–H(l) 2.05", "H15–C(l) 2.56"], "structure_Å": "Ni1 0.00 0.00 1.13; C2 3.69 -2.87 4.24; H3 4.39 -3.69 4.47; H4 3.50 -2.31 5.16; H5 2.74 -3.33 3.91; C6 4.27 -1.96 3.15; H7 4.52 -2.56 2.25; H8 5.24 -1.56 3.49; C9 3.38 -0.83 2.73; C10 2.09 -0.64 3.10; H11 1.55 -1.31 3.77; C12 1.50 0.52 2.47; H13 0.85 1.19 3.05; C14 2.59 1.16 1.66; H15 2.81 2.19 1.95; C16 3.80 0.23 1.77; H17 4.69 0.79 2.11; C18 -1.02 -0.16 3.97; H19 -1.85 -0.47 4.63; H20 -0.10 -0.37 4.52; H21 -1.08 0.93 3.84; C22 -1.12 -0.90 2.64; H23 -2.04 -0.63 2.11; C24 -1.01 -2.34 2.73; C25 -0.31 -3.11 3.66; H26 0.35 -2.73 4.44; C27 -0.67 -4.49 3.53; H28 -0.28 -5.30 4.15; C29 -1.62 -4.62 2.55; H30 -2.14 -5.53 2.25; C31 -1.84 -3.29 1.92; H32 -2.90 -2.99 1.87; Si(s) -1.62 0.28 -0.53; Si(s) 1.69 1.32 -0.13; Si(s) 1.08 -1.37 -0.23; Si(s) 4.32 -0.40 0.00; Si(s) -1.38 -3.49 0.03; H(l) -2.95 1.28 3.06; C(l) 3.30 4.30 3.32"}, "doubts": ["Some of these results are doubtful; see the notes after them."], "notes_on_the_results": {"doubts": ["In rev-vdW-DF2 1 of 6 starts of Ni(cyclo[C(CHCH3)CHCHCHCH])(EtCp)* on the clean face didn't stay as they were. The lowest of those became Ni(cyclo[C(CHCH3)CHCHCHCH])* + (EtCp)*, 0.80 eV below the given state, which may be short-lived."]}, "run_times": ["a search for a fragment's layers with the learned potential PET-MAD (200 atoms): 2,948 s on 16 vCPUs (AMD EPYC).", "anneals by molecular dynamics, and relaxations with a learned potential, and not DFT (152 atoms): 121 s on one shared H100.", "relaxations with a learned potential, and not DFT, 2 runs (152 to 184 atoms): 2 to 3 s each on one shared H100.", "rev-vdW-DF2 relaxation of a slab in our DFT code, 7 runs (152 to 184 atoms): 371 to 754 s each on 16 vCPUs (AMD EPYC, Intel Xeon).", "rev-vdW-DF2 single point on a slab in our DFT code, with a search for lower electronic states, 3 runs (152 to 184 atoms): 100 to 1,794 s each on 16 vCPUs (AMD EPYC, Intel Xeon).", "a search for a fragment's poses with the learned potential PET-MAD (152 atoms): 2,570 s on 16 vCPUs (AMD EPYC).", "a search for a fragment's poses among spectators with the learned potential PET-MAD (184 atoms): 1,647 s on 16 vCPUs (AMD EPYC).", "a search for spectators' places around a held fragment with the learned potential PET-MAD (184 atoms): 205 s on 16 vCPUs (AMD EPYC).", "r²SCAN+rVV10 single point on a slab in our DFT code, with a search for lower electronic states, 2 runs (152 to 184 atoms): 277 to 411 s each on 16 vCPUs (AMD EPYC).", "optB88-vdW single point on a slab in our DFT code, with a search for lower electronic states, 2 runs (152 to 184 atoms): 143 to 237 s each on 16 vCPUs (AMD EPYC, Intel Xeon).", "RPBE single point on a slab in our DFT code, with a search for lower electronic states, 2 runs (152 to 184 atoms): 110 to 148 s each on 16 vCPUs (AMD EPYC).", "rev-vdW-DF2 force constants of an adsorbate by finite differences in our DFT code, 6 runs (184 atoms): 857 to 3,498 s each on 16 vCPUs (AMD EPYC, Intel Xeon)."]}